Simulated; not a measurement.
{"formula": "Ti3CoRh2", "space_group": "P4/mmm", "property": "magnetic moments under pressure", "method": {"name": "r²SCAN, from cells of slightly less and more volume with the shape and atoms relaxed, at 0 K", "program": "dft", "known_error": "In our tests of r²SCAN on three strongly magnetic metals, the net moment's fall with pressure was within 12% of the measured one in two of them, but three times too small in YFe₂, and in 29 crystals whose d ln m/d ln V was 1 or more, another meta-GGA found no magnetic order in half, and typically differed by a factor of two in the rest."}, "notes": ["The remaining notes are on the crystal's structure and ground state.", "r²SCAN puts the magnetic metals Cr, Fe and Co too low in energy beside many of their compounds, so one that has been made can seem unstable, most of all where that element is among its competing phases.", "r²SCAN can give a metal moments that are too large, or that the real one lacks, and can choose the wrong order."], "values": {"log_moment_slope_with_log_volume": 1.19, "hydrostatic_bulk_modulus_GPa": 189}, "structure": {"cell": {"a": 3.04, "c": 9.287}, "sites": [["Ti", "1a", 0, 0, 0], ["Ti", "2g", 0, 0, 0.3424], ["Co", "1d", 0.5, 0.5, 0.5], ["Rh", "2h", 0.5, 0.5, 0.1686]], "relaxed_in": "r²SCAN", "starting_structure": "a calculated one from the Alexandria database"}, "ground_state": {"method": "r²SCAN", "program": "dft", "energy_above_hull_meV_per_atom": 10, "magnetic_order": "antiferromagnetic"}, "notes_on_the_results": {"notes": ["With 2% less and more volume (steps of 0.02 in ln V), and the shape and atoms relaxed, in the same magnetic order, the pressure changes by +3.94 and −3.62 GPa, which is a bulk modulus of 189 GPa. Each 1% of volume changes a by 0.38% and c by 0.24%.", "The integral of the spin density's size, which is 0.35 μB per atom, changes by −2.40% when squeezed and by +2.38% when stretched, so d ln m/d ln V is 1.19."]}, "run_times": {"this_property": ["r²SCAN relaxation in a fixed cell, 7 runs (24 atoms, 256 k-points, spin-polarised): from 51 s (1 step) to 97 s (3 steps) on 16 vCPUs (AMD EPYC), summing to 8.3 min."]}}